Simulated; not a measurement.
{"material": "Immm Ti₃B₄(001) on Cmcm TiSi₂(010)", "family": "joints between two conductors", "design": {"substrate": "TiSi2 Cmcm", "film": "Ti3B4", "fit": 1}, "method": "One abrupt interface between two stoichiometric slabs in vacuum, at 0 K, with the film strained to the substrate. Indices are on the axes of each space group's standard setting. Each crystal was relaxed beforehand in r²SCAN+rVV10 in VASP. The learned potential PET-MAD ranked its faces and endings, and with D3 chose the arrangement, and but for magnetic metals and some other magnets set the film's thinning and inner displacements and each slab's far face, which DFT holds as they are. r²SCAN+rVV10 in our DFT code (PAW, 480 eV, dipole correction) relaxed up to 6 Å on each side of the interface, and the same atoms of each slab alone, for up to three pairs of endings. The values are those of the pair with the highest work of separation less the cost of its two cuts, which is the potential's less what the bare slabs gain in DFT. That pair's bare substrate is then looked up in a table, made once beforehand, of the slabs that this library's calculations relaxed for the same cut of that face. The lowest in the same cell and on the same k-mesh is taken, unless one on another mesh, or in a smaller cell that tiles this one, is clearly lower. Any with more paired anions is passed over. The table's slab is run as it stands, in this cell and on this k-mesh, and here it's 0.27 J/m² lower than the search's own. So the work of separation, the substrate's bare levels and the contact potential are that slab's. The bare film is the search's own, and may not be its lowest.", "check_against_measurements": {"summary": "The works were compared with published values for 30 pairs. The 6 pairs of solid elements, whose values rest on estimated surface energies, were 0.27 J/m² off (root mean square), but the 24 of a metal on a carbide, nitride or boride, mostly measured as liquid drops and then raised by 28% (the median by which the solid metals' calculated surface energies exceed their liquids' measured surface tensions), were 1.3 J/m² too high on average, and their differences hardly beat predicting none (1.15 against 1.26 J/m²). The work functions of 41 faces, nearly all of elements, were 0.31 eV off, and 0.11 eV too low on average. Works between other compounds, and the distance, are unchecked. About a fifth of the library was added after this comparison: most of its magnets, ordered alloys and semimetals, every crystal of over 24 atoms, and those with Pr, Nd or a noble gas.", "properties": {"work of separation": {"bar": "missed, with an error in a change of 1.18 J/m², against a bar of 0.45 and 1.44 for predicting no change", "least_change_taken_as_resolved": "1.45 J/m²"}, "contact potential": {"bar": "missed, with an error in a change of 0.41 eV, against a bar of 0.30 and 0.82 for predicting no change", "least_change_taken_as_resolved": "0.45 eV"}}}, "warnings": ["Nothing tests how far the two crystals would react in time, or whether this interface could be grown. Other faces, endings or oxygen contents can give very different values."], "caution": "Some of these results are doubtful; see the notes after them.", "substrate": {"formula": "TiSi2", "space_group": "Cmcm", "lattice_lengths_A": [3.522, 13.501, 3.563], "face": "(010)", "cells_in_the_ending": 1, "outer_planes_before_relaxing": "Si₂, Ti at 2.0 Å, Si at 2.6 Å", "on_the_relaxed_bare_face": "each element's outermost atom lies at a depth of 0.0 Å for Si and 2.9 Å for Ti", "bare_work_function_eV": 4.89}, "film": {"formula": "Ti3B4", "space_group": "Immm", "lattice_lengths_A": [3.033, 3.254, 13.715], "face": "(001)", "cells_in_the_ending": 1, "outer_planes_before_relaxing": "Ti, B at 0.7 Å, B at 1.7 Å, Ti at 2.5 Å", "on_the_relaxed_bare_face": "each element's outermost atom lies at a depth of 0.0 Å for Ti and 0.7 Å for B", "note": "The lattice lengths are the unstrained crystal's, and the bare levels the strained film's.", "bare_work_function_eV": 3.83}, "fit": "5 cells of Ti₃B₄(001) on 4 of TiSi₂(010), with [2-10] along [100], in 50.2 Å² and 118 atoms; the film is strained by +4.1% and −2.3% in the plane and +0.4% along its normal", "values": {"work_of_separation_J_per_m2": null, "shortest_distance_across_A": null, "contact_potential_eV": null}, "standard_errors": {"work_of_separation_J_per_m2": null, "shortest_distance_across_A": null, "contact_potential_eV": null}, "definitions": {"work_of_separation_J_per_m2": "The energy to part the interface into two relaxed slabs, with the film still strained.", "shortest_distance_across_A": "The shortest distance between an atom of the substrate and one of the film.", "contact_potential_eV": "The film's work function less the substrate's, on the bare faces that join.", "standard_errors": "Rough allowances for tied endings or joined cells, a field in a slab, charge in r²SCAN's bands or a semimetal's gap on the k-mesh. They aren't statistical, and leave out the method's own error."}, "search": ["TiSi₂ ends, before relaxing and in one cell of its face, in Si₂, Ti at 2.0 Å, Si at 2.6 Å", "Ti₃B₄ ends, before relaxing and in one cell of its face, in Ti, B at 0.7 Å, B at 1.7 Å, Ti at 2.5 Å"], "other_endings": null, "bonding": null, "structure": {"cell_A": [[7.045, 0.0, 0.0], [0.0, 7.127, 0.0], [0.0, 0.0, 40.32]], "symbols": "Ti Si Si Ti Si Si Ti Si Si Ti Si Si Ti Si Si Ti Si Si Ti Si Si Ti Si Si Ti Si Si Ti Si Si Ti Si Si Ti Si Si Ti Si Si Ti Si Si Ti Si Si Ti Si Si Ti B B Ti B B Ti Ti B B Ti B B Ti Ti B B Ti B B Ti Ti B B Ti B B Ti Ti B B Ti B B Ti Ti B B Ti B B Ti Ti B B Ti B B Ti Ti B B Ti B B Ti Ti B B Ti B B Ti Ti B B Ti B B Ti", "substrate_atoms": 48, "positions_from_the_learned_potential_A": [[7.04, 0.89, 7.44], [1.76, 2.67, 7.62], [1.76, 0.89, 9.35], [0.0, 2.67, 10.02], [0.0, 0.89, 11.97], [1.76, 2.67, 11.98], [1.76, 0.89, 13.96], [7.04, 2.67, 14.56], [3.55, 0.93, 16.19], [1.73, 2.67, 16.75], [1.76, 0.84, 18.77], [7.04, 2.71, 18.74], [7.04, 4.45, 7.44], [1.76, 6.24, 7.62], [1.76, 4.45, 9.35], [0.0, 6.23, 10.02], [0.0, 4.45, 11.97], [1.76, 6.24, 11.98], [1.76, 4.45, 13.96], [0.0, 6.24, 14.51], [3.5, 4.42, 16.19], [1.81, 6.29, 16.69], [1.75, 4.48, 18.7], [0.01, 6.2, 18.46], [3.52, 0.89, 7.44], [5.28, 2.67, 7.62], [5.28, 0.89, 9.35], [3.52, 2.67, 10.02], [3.52, 0.89, 11.97], [5.28, 2.67, 11.98], [5.28, 0.89, 13.96], [3.52, 2.67, 14.56], [7.04, 0.88, 16.11], [5.32, 2.66, 16.75], [5.38, 0.83, 18.71], [3.56, 2.72, 19.45], [3.52, 4.45, 7.44], [5.28, 6.24, 7.62], [5.28, 4.45, 9.35], [3.52, 6.23, 10.02], [3.52, 4.45, 11.97], [5.28, 6.24, 11.98], [5.28, 4.45, 13.96], [3.52, 6.23, 14.59], [0.01, 4.46, 16.1], [5.25, 6.19, 16.68], [5.23, 4.49, 18.71], [3.54, 6.28, 18.71], [0.73, 4.21, 32.88], [0.03, 6.34, 32.2], [4.25, 4.2, 31.26], [6.37, 4.92, 30.39], [4.26, 4.21, 29.5], [5.67, 3.49, 28.59], [4.96, 5.63, 27.84], [0.03, 6.34, 26.08], [0.74, 4.21, 25.33], [6.37, 4.92, 24.42], [0.03, 2.78, 23.55], [6.38, 4.93, 22.64], [4.98, 5.64, 21.81], [5.72, 3.45, 20.98], [2.14, 7.06, 32.88], [1.44, 2.07, 32.2], [5.66, 7.06, 31.26], [0.73, 0.64, 30.39], [5.67, 7.06, 29.5], [0.03, 6.34, 28.59], [6.37, 1.35, 27.84], [1.44, 2.07, 26.08], [2.14, 7.06, 25.33], [0.73, 0.64, 24.43], [1.44, 5.63, 23.55], [0.73, 0.64, 22.65], [6.36, 1.34, 21.83], [0.02, 6.38, 20.93], [3.55, 2.78, 32.88], [2.85, 4.92, 32.2], [0.03, 2.78, 31.26], [2.14, 3.49, 30.39], [0.03, 2.78, 29.5], [1.44, 2.07, 28.59], [0.73, 4.2, 27.84], [2.85, 4.92, 26.08], [3.55, 2.78, 25.33], [2.15, 3.49, 24.41], [2.84, 1.36, 23.52], [2.14, 3.51, 22.63], [0.74, 4.23, 21.83], [1.39, 2.12, 20.96], [4.96, 5.63, 32.88], [4.25, 0.64, 32.2], [1.44, 5.63, 31.26], [3.55, 6.34, 30.39], [1.44, 5.63, 29.5], [2.85, 4.92, 28.59], [2.14, 7.05, 27.84], [4.26, 0.64, 26.08], [4.96, 5.63, 25.33], [3.55, 6.34, 24.42], [4.26, 4.2, 23.52], [3.55, 6.34, 22.65], [2.12, 7.04, 21.82], [2.95, 4.91, 20.92], [6.37, 1.36, 32.88], [5.66, 3.49, 32.2], [2.84, 1.35, 31.26], [4.96, 2.07, 30.39], [2.85, 1.35, 29.5], [4.26, 0.64, 28.59], [3.55, 2.78, 27.84], [5.66, 3.49, 26.08], [6.37, 1.35, 25.33], [4.95, 2.06, 24.41], [5.66, 7.06, 23.55], [4.96, 2.04, 22.63], [3.56, 2.78, 21.73], [4.16, 0.6, 20.92]], "relaxed_positions_A": [[7.04, 0.89, 7.44], [1.76, 2.67, 7.62], [1.76, 0.89, 9.35], [0.0, 2.67, 10.02], [0.0, 0.89, 11.97], [1.76, 2.67, 11.98], [1.76, 0.89, 13.96], [7.04, 2.67, 14.52], [3.53, 0.93, 16.15], [1.71, 2.69, 16.71], [1.77, 0.85, 18.78], [7.04, 2.69, 18.77], [7.04, 4.45, 7.44], [1.76, 6.24, 7.62], [1.76, 4.45, 9.35], [0.0, 6.23, 10.02], [0.0, 4.45, 11.97], [1.76, 6.24, 11.98], [1.76, 4.45, 13.96], [0.0, 6.24, 14.5], [3.51, 4.42, 16.14], [1.79, 6.26, 16.67], [1.75, 4.44, 18.76], [0.01, 6.19, 18.5], [3.52, 0.89, 7.44], [5.28, 2.67, 7.62], [5.28, 0.89, 9.35], [3.52, 2.67, 10.02], [3.52, 0.89, 11.97], [5.28, 2.67, 11.98], [5.28, 0.89, 13.96], [3.52, 2.67, 14.53], [7.05, 0.88, 16.08], [5.34, 2.66, 16.71], [5.35, 0.87, 18.76], [3.56, 2.7, 19.43], [3.52, 4.45, 7.44], [5.28, 6.24, 7.62], [5.28, 4.45, 9.35], [3.52, 6.23, 10.02], [3.52, 4.45, 11.97], [5.28, 6.24, 11.98], [5.28, 4.45, 13.96], [3.52, 6.24, 14.56], [0.0, 4.46, 16.08], [5.26, 6.21, 16.67], [5.22, 4.47, 18.71], [3.53, 6.27, 18.75], [0.73, 4.2, 32.91], [0.02, 6.34, 32.23], [4.25, 4.2, 31.3], [6.36, 4.91, 30.43], [4.25, 4.2, 29.54], [5.66, 3.49, 28.62], [4.96, 5.62, 27.87], [0.02, 6.33, 26.12], [0.74, 4.2, 25.36], [6.37, 4.92, 24.46], [0.02, 2.77, 23.57], [6.38, 4.91, 22.68], [4.98, 5.63, 21.85], [5.74, 3.44, 21.03], [2.14, 7.05, 32.91], [1.43, 2.06, 32.23], [5.66, 7.05, 31.3], [0.73, 0.63, 30.43], [5.66, 7.05, 29.54], [0.02, 6.34, 28.62], [6.37, 1.35, 27.87], [1.43, 2.06, 26.12], [2.14, 7.04, 25.37], [0.73, 0.63, 24.46], [1.44, 5.63, 23.57], [0.72, 0.64, 22.69], [6.36, 1.33, 21.86], [0.02, 6.37, 20.99], [3.54, 2.77, 32.91], [2.84, 4.91, 32.23], [0.02, 2.77, 31.3], [2.14, 3.49, 30.43], [0.03, 2.77, 29.54], [1.43, 2.06, 28.62], [0.73, 4.2, 27.87], [2.84, 4.91, 26.12], [3.55, 2.77, 25.36], [2.15, 3.48, 24.45], [2.83, 1.34, 23.55], [2.15, 3.51, 22.66], [0.73, 4.22, 21.86], [1.36, 2.11, 21.01], [4.95, 5.62, 32.91], [4.25, 0.64, 32.23], [1.43, 5.62, 31.3], [3.55, 6.34, 30.43], [1.43, 5.62, 29.54], [2.84, 4.91, 28.62], [2.14, 7.05, 27.87], [4.25, 0.63, 26.12], [4.96, 5.62, 25.37], [3.55, 6.33, 24.45], [4.27, 4.2, 23.55], [3.54, 6.33, 22.68], [2.1, 7.03, 21.85], [2.97, 4.9, 20.95], [6.36, 1.35, 32.91], [5.66, 3.49, 32.23], [2.84, 1.35, 31.3], [4.96, 2.06, 30.43], [2.84, 1.35, 29.54], [4.25, 0.64, 28.62], [3.55, 2.77, 27.87], [5.66, 3.48, 26.12], [6.36, 1.34, 25.37], [4.95, 2.06, 24.45], [5.66, 7.04, 23.56], [4.94, 2.03, 22.66], [3.55, 2.76, 21.79], [4.12, 0.6, 20.95]], "largest_force_eV_per_A": 0.03}, "notes_on_the_results": {"warnings": ["Alone, the slab of TiSi₂ has rearranged, moving an atom of Si by 2.1 Å. Its bare levels are that slab's, and the work is measured against it.", "The method joins the film to the table's slab again only where under 0.5 J/m² of work is left, so this joined cell is the search's own, and may not be the lowest. A lower one would have a higher work, and could have another line-up and dipole.", "The comparison with measurements had each search's own bare slabs and joined cell, so it doesn't test a work that is found this way.", "Another pair of endings ties with the first, in this ranking or in the potential's alone, so its values could have come first."], "why_null": "Values of work_of_separation_J_per_m2, shortest_distance_across_A, contact_potential_eV, other_endings and bonding that aren't known to be sound are left out."}, "run_times": ["structure search with the learned potential PET-MAD and D3 (118 atoms): 218 s on 16 vCPUs (AMD EPYC).", "r²SCAN+rVV10 relaxation of a slab in our DFT code, 6 runs (48 to 118 atoms): 44 to 227 s each on 16 vCPUs (AMD EPYC, Intel Xeon).", "r²SCAN+rVV10 single point of a slab in our DFT code, 7 runs (48 to 118 atoms): 21 to 394 s each on 16 vCPUs (AMD EPYC, Intel Xeon).", "r²SCAN+rVV10 relaxation of a slab in our DFT code (70 atoms): 79 s on 16 vCPUs (Intel Xeon).", "r²SCAN+rVV10 single point of the table's slab in our DFT code (48 atoms): 65 s on 16 vCPUs (Intel Xeon)."]}